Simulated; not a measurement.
{"formula": "Tl4Ca3F10", "space_group": "I4/mmm", "property": "electric field gradients and quadrupole couplings", "method": {"name": "r²SCAN", "program": "dft", "known_error": "In our tests on 74 crystals, 83 quadrupole couplings of various elements lay typically 10% from the measured ones, and within 25% four times in five, though small ones can be far off."}, "notes": ["The gradients are for atoms at rest. Vzz is the tensor's principal value of largest size. A coupling is the size of eQVzz/h, for the isotope's tabulated quadrupole moment Q (Stone, IAEA, INDC(NDS)-0833, 2021). A site's number counts its element's sites in the structure's order.", "Spin–orbit coupling is left out, which can move the gradients at and beside Tl. In our tests it moved some heavy elements' by next to nothing, and Bi's in Bi₂Se₃ by over half.", "We haven't compared a gradient at Tl1 and Tl2 with measurement, so the known error doesn't cover it.", "The remaining notes are on the crystal's structure and ground state.", "Without spin–orbit coupling, the gap in r²SCAN of a halide of Tl or Pb is typically about 10% too narrow.", "With spin–orbit coupling a gap in r²SCAN is usually too narrow, so it needn't be nearer the real one than the gap without."], "values": {"sites": {"Tl1": {"Vzz_1e21_V_per_m2": -12.4, "asymmetry": 0.0}, "Tl2": {"Vzz_1e21_V_per_m2": 0.15, "asymmetry": 0.0}, "Ca1": {"Vzz_1e21_V_per_m2": 0.084, "asymmetry": 0.0, "Vzz_axis": "along c (towards a neighbouring F)", "isotope": "43Ca", "quadrupole_coupling_size_MHz": 0.083, "highest_NQR_line_MHz": 0.018}, "Ca2": {"Vzz_1e21_V_per_m2": 0.23, "asymmetry": 0.0, "Vzz_axis": "along c (towards a neighbouring F)", "isotope": "43Ca", "quadrupole_coupling_size_MHz": 0.228, "highest_NQR_line_MHz": 0.049}, "F1": {"Vzz_1e21_V_per_m2": -0.44, "asymmetry": 0.16}, "F2": {"Vzz_1e21_V_per_m2": -0.29, "asymmetry": 0.0}, "F3": {"Vzz_1e21_V_per_m2": 0.35, "asymmetry": 0.0}, "F4": {"Vzz_1e21_V_per_m2": -0.34, "asymmetry": 0.22}}}, "structure": {"cell": {"a": 4.438, "c": 31.464}, "sites": [["Tl", "4e", 0, 0, 0.294], ["Tl", "4e", 0, 0, 0.43], ["Ca", "2a", 0, 0, 0], ["Ca", "4e", 0, 0, 0.1415], ["F", "4c", 0, 0.5, 0], ["F", "4e", 0, 0, 0.0707], ["F", "4e", 0, 0, 0.2129], ["F", "8g", 0, 0.5, 0.14]], "relaxed_in": "r²SCAN", "starting_structure": "a calculated one from the Alexandria database"}, "ground_state": {"method": "r²SCAN", "program": "dft", "energy_above_hull_meV_per_atom": 50, "magnetic_order": "none"}, "run_times": {"this_property": ["r²SCAN single point with electric field gradients (17 atoms, 144 k-points): 21 s on 4 vCPUs (Intel Xeon)."]}}